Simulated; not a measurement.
{"formula": "TmCuSb2", "space_group": "P4/nmm", "property": "Bader charges", "method": {"name": "r²SCAN, with Bader's analysis of the density", "program": "our DFT code", "known_error": "In our tests on ten compounds of lanthanides with 4f in the core, our DFT code's charge on the lanthanide was 0.03 to 0.08 e higher than VASP's, and no other element's differed by more."}, "notes": ["Sites are numbered by element in the order of the structure's list, and are given only where an element's atoms differ by 0.05 e or more.", "A Bader charge is not an oxidation state: in a salt it's usually smaller, and in an alloy it also counts how the atoms share the space.", "Our own script averages the atoms' charges, and gives any maximum of the density on a bond between two like atoms of a non-metal or metalloid to those atoms.", "Electrons between the atoms, as in an electride, count as an atom's unless the density has a maximum there.", "The values leave out spin–orbit coupling.", "The remaining notes are on the crystal's structure and ground state.", "Tm is calculated as trivalent, with its 4f electrons held in the core, so their moment and levels are left out. Its PAW file is pslibrary's, regenerated with an added f projector that was set by agreement with VASP.", "The ground state's values with spin–orbit coupling are our DFT code's without it, plus the changes that VASP finds in r²SCAN, since our DFT code can't add it with our PAW files that hold 4f electrons in the core."], "structure": {"origin_choice": 2, "cell": {"a": 4.23, "c": 9.919}, "sites": [["Tm", "2c", 0.25, 0.25, 0.252], ["Cu", "2a", 0.75, 0.25, 0], ["Sb", "2b", 0.75, 0.25, 0.5], ["Sb", "2c", 0.25, 0.25, 0.8384]], "relaxed_in": "r²SCAN", "starting_structure": "a calculated one from the Materials Project"}, "values": {"mean_charges_e": {"Tm": 1.62, "Cu": -0.11, "Sb": -0.76}, "charges_of_unlike_sites_e": {"Sb1": -0.58, "Sb2": -0.93}, "mean_basin_volumes_Å3": {"Tm": 16.3, "Cu": 14.9, "Sb": 28.8}}, "ground_state": {"method": "r²SCAN", "program": "our DFT code", "energy_above_hull_meV_per_atom": 16, "magnetic_order_without_4f_moments": "none"}, "run_times": {"this_property": ["Our DFT code, r²SCAN single point with Bader charges (8 atoms, 486 k-points): 25 s on 4 vCPUs (AMD EPYC)."]}}